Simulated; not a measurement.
{"formula": "Mg2Mo3O8", "space_group": "P6_3mc", "property": "point defect", "of": {"defect": "interstitial O"}, "method": {"name": "HSE06 supercell at one k-point, with the atoms held where r²SCAN left them after a search in PBEsol, and corrected for its size", "program": "VASP 6.6.1, with our DFT code for the band gap and the permittivities, and pydefect 0.10.1 for the correction", "known_error": "This sort of defect wasn't checked systematically, but donors' levels deeper than 0.1 eV were 0.3 eV from measured ones on average, and anion vacancies' 0.5 eV."}, "notes": ["Charges from +2 to −2 were calculated, in a supercell of 78 atoms whose images lie 9.9 Å apart. There, at one mean-value k-point, away from Γ, VASP relaxed 16 defect structures with PBEsol, and then, with r²SCAN, the best at each charge that the defect held. A relaxation stops, often at its first step in the second functional, once it is predicted to gain under 4 meV more in the first or 8 meV in the second, and that gain is counted. One that runs out of steps may have up to 50 meV left. The size correction (after Kumagai and Oba) uses a static permittivity of 6.8 to 13.8 by axis.", "Each charge's spin was chosen in PBEsol, at a k-point that splits degenerate levels, so a higher one may be the true one. Only its likeliest places were calculated, so a lower one may have been missed. Only the nearest neighbours are listed, so longer bonds may be left out.", "In such a compound of Mo, HSE06's gap may be too wide as well as too narrow, and the levels' depths err with it.", "The remaining notes are on the crystal's structure and ground state.", "The gap in r²SCAN is typically 20 to 30% too narrow, by our tests."], "caution": "Some of these results are doubtful; see the notes after them.", "values": {"host_band_gap_eV": 2.98, "stable_charges": null, "transition_levels": [{"charges": "+2/+1", "above_valence_band_eV": null, "below_conduction_band_eV": null}, {"charges": "+1/0", "above_valence_band_eV": null, "below_conduction_band_eV": null}, {"charges": "0/-2", "above_valence_band_eV": null, "below_conduction_band_eV": null}]}, "structure": {"cell": {"a": 5.754, "c": 9.923}, "sites": [["Mg", "2b", "1/3", "2/3", 0], ["Mg", "2b", "1/3", "2/3", 0.4355], ["Mo", "6c", 0.1455, 0.8545, 0.6968], ["O", "2a", 0, 0, 0.0543], ["O", "2b", "1/3", "2/3", 0.8024], ["O", "6c", 0.1674, 0.8326, 0.3138], ["O", "6c", 0.4875, 0.5125, 0.5806]], "relaxed_in": "r²SCAN", "starting_structure": "a measured one from the Crystallography Open Database"}, "ground_state": {"method": "r²SCAN", "program": "our DFT code", "energy_above_hull_meV_per_atom": 0, "magnetic_order": "none"}, "notes_on_the_results": {"notes": ["VASP then ran HSE06 on four of the defect's structures and on the perfect cell, with the atoms held. Those are the states that were stable in r²SCAN or might become so, and the hybrid hasn't tested any other charge. The valence-band top is the perfect cell's highest level, moved by r²SCAN's step from its k-point to the true top, and the gap of 3.0 eV is HSE06's by our DFT code.", "The study in r²SCAN has these doubts. At a charge of +2, but for the move of the valence-band top to HSE06's, holes are bound hardly more deeply than in the perfect crystal, if at all, and may lie on the host. So that charge isn't counted. At a charge of +1, but for the move of the valence-band top to HSE06's, holes are bound hardly more deeply than in the perfect crystal, if at all, and may lie on the host. So that charge isn't counted. Whether a charge more positive than −1 is stable isn't known, since that turns on an energy that this method can't give. The hybrid ran only on its structures, so a level beside a charge of +2 and +1 isn't settled here either.", "As the Fermi level rises through the gap, the defect's charge seems to go from +2 to +1, then 0, then −2. (+2/+1) isn't settled, and came out 0.33 eV above the valence-band top and 2.65 eV below the conduction-band bottom. (+1/0) isn't settled, and came out 1.34 eV above the valence-band top and 1.64 eV below the conduction-band bottom. (0/−2) isn't settled: at a charge of −1, the search for a trapped hole found only one that has at most a quarter of its orbital on any one atom, and whose depth this method can't give. Such a carrier can still be a small polaron that one atom shares with its neighbours. By r²SCAN or r²SCAN+rVV10, with the self-interaction taken out, most that we examined had over two thirds of their orbital on seven atoms. Whatever that state's energy, the charges 0 and −2 cross 2.11 eV above the valence-band top and 0.87 eV below the conduction-band bottom. The charge of 0 may not be stable at all, since the state at a charge of −1 may lie lower.", "Counting from the valence-band top, the study from r²SCAN's energies, in the same gap, has (+2/+1) at 0.50 eV; (+1/0) at 1.32 eV; (0/−2) unsettled at 2.10 eV. Not all of that study's levels are settled.", "At a charge of −2, it has 2 Mg at 2.01 to 2.16 Å, 2 Mo at 2.03 Å and 3 O at 2.13 to 2.27 Å, and one O atom has moved 0.8 Å away from it. At a charge of 0, with two unpaired electrons and 75% of the atoms' spin on three Mo, it has 1 Mo at 1.76 Å and 1 Mg at 1.99 Å. At a charge of +1, with one unpaired electron and 74% of the atoms' spin on three Mo, it has 1 Mo at 1.72 Å and 1 Mg at 1.99 Å. At a charge of +2, it has 1 Mo at 1.71 Å and 1 Mg at 1.98 Å.", "At a charge of +2, HSE06 leaves a force of 1.3 eV/Å, net of any in the perfect cell, on an atom, so that state might gain up to some tenths of an eV by relaxing."]}, "run_times": {"this_property": ["Our DFT code, r²SCAN single point (26 atoms, 48 k-points): 14 s on 4 vCPUs (Intel Xeon).", "Our DFT code, HSE06 single point with band energies (26 atoms, 48 k-points, bands at 1 k-point): 59 s on 16 vCPUs (AMD EPYC).", "Our DFT code, r²SCAN single point with band energies (26 atoms, 75 k-points, bands at 4 k-points): 21 s on 4 vCPUs (Intel Xeon).", "Our DFT code, r²SCAN DFPT Γ-point phonons, permittivity and Born charges with their ground state (26 atoms, 75 k-points, further k-points of its own for the field's response): 3.0 min on 16 vCPUs (Intel Xeon).", "pydefect, finite-size charge corrections, 30 runs: 2 to 9 s each on 4 vCPUs, summing to 1.9 min.", "Its runs, timed or not, include those on the perfect crystal, and the semilocal search for the defect's structures."]}}